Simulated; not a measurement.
{"formula": "C14H13CoNO7", "space_group": "P-1", "property": "relaxed structure and formation energy", "method": {"name": "r²SCAN+rVV10", "program": "dft", "known_error": "On molecular and organic crystals with hydrogen in our tests, none with a Hubbard U, it put 14 formation energies 0.1 eV per atom below their measured enthalpies, and made volumes 5% too small, on average. Its competing phases and elements may have used any of our builds. Put on one zero, their energies agreed within 0.13 meV per atom in nine of ten, but about one magnetic run in fifty ended in another state."}, "notes": ["DFT took every step of the relaxation. No distortion of lower symmetry was looked for, except any that an order of spins or orbitals brings, so the crystal may be unstable against one.", "The hull is built from a list of measured and predicted phases of these elements, in the same method. Most of those were relaxed by a learned potential and then loosely by DFT, which in a few left the potential's cell as it was.", "In our tests the cohesive energies of 22 transition metals missed by 0.4 eV per atom on average, and a compound carries its elements' errors in proportion.", "The formation energy leaves out zero-point energy, which matters with so much hydrogen.", "An organic compound can lie far above the hull and still keep, since its bonds change only over high barriers.", "The groups are judged by their atoms' distances, and leave out bonds to metals.", "A label such as H1 counts that element's sites, in the structure's order.", "The formation energy is relative to N₂ molecules, H₂ molecules, ferromagnetic fcc Co (lower in r²SCAN+rVV10 than its usual form), graphite and O₂ molecules.", "Our list of phases has no other structure of this formula, so none was compared.", "Without a U, the gap in r²SCAN+rVV10 of a compound with moments on an open d shell can be several times too narrow.", "r²SCAN+rVV10 can choose the wrong magnetic order, or give one to a crystal that really has none."], "caution": "Some of these results are doubtful; see the notes after them.", "values": {"formation_energy_eV_per_atom": -0.466, "energy_above_hull_meV_per_atom": 160, "cohesive_energy_eV_per_atom": 5.13, "band_gap_eV": 1.23, "gap_is_direct": false, "least_direct_gap_eV": 1.27, "density_g_per_cm3": 1.88, "volume_Å3_per_atom": 9.0, "magnetic_order": "ferromagnetic", "kind_of_order_is_decided_in_this_method": false, "net_moment_μB_per_formula_unit": 3.0, "covalent_groups_of_non_metals_per_formula_unit": {"C14H9NO5": 1, "H2O": 2}, "dimensions_of_bonding": 1, "is_polar": false, "nearest_neighbours_Å": {"H–O": 0.98, "H–C": 1.08, "C–O": 1.25, "N–C": 1.35, "C–C": 1.37, "Co–O": 2.04}, "neighbours": {"N": "3 C (1 at 1.35, 1 at 1.40 and 1 at 1.48 Å)", "H1, H3, H7 and H13": "1 O at 0.98 to 0.99 Å, facing 1 O at 1.75 to 1.80 Å (O–H···O 147 to 163°)", "H2, H4, H5, H6, H8, H9, H10, H11 and H12": "1 C at 1.08 to 1.09 Å", "Co": "6 O at 2.04 to 2.11 Å [CoO₆ octahedron, angles 82 to 99°]", "C1": "1 O at 1.25 Å, 1 N at 1.40 Å and 1 C at 1.44 Å", "C2": "1 H at 1.08 Å, 1 N at 1.35 Å and 1 C at 1.37 Å (N–C–C 122°)", "C3, C5, C7, C9, C10 and C12": "1 H at 1.08 to 1.09 Å and 2 C at 1.37 to 1.40 Å (C–C–C 118 to 122°)", "C4, C6 and C11": "3 C at 1.38 to 1.51 Å", "C8 and C14": "2 O at 1.26 to 1.28 Å (122 to 125° apart) and 1 C at 1.49 Å", "C13": "2 H at 1.09 Å (109° apart), 1 N at 1.48 Å and 1 C at 1.51 Å (N–C–C 112°)", "O1 and O7": "2 H at 0.98 to 0.99 Å (107 to 113° apart) and 1 Co at 2.08 to 2.11 Å", "O2, O3, O5 and O6": "1 C at 1.25 to 1.28 Å and 1 Co at 2.04 to 2.09 Å (C–O–Co 123 to 134°)", "O4": "1 C at 1.26 Å"}, "lowest_mixture_of_other_formulas": [{"formula": "C", "share_of_atoms": 0.375}, {"formula": "H2O", "space_group": "R-3", "share_of_atoms": 0.333, "formation_energy_eV_per_atom": -1.067, "structure_is_from": "the Materials Project"}, {"formula": "(NH4)2CO3·H2O", "space_group": "Pnma", "share_of_atoms": 0.236, "formation_energy_eV_per_atom": -0.855, "structure_is_from": "OQMD"}, {"formula": "Co3O4", "space_group": "Fd-3m", "share_of_atoms": 0.049, "formation_energy_eV_per_atom": -1.409, "structure_is_from": "the Materials Project"}, {"formula": "Co", "share_of_atoms": 0.007}], "energy_above_that_mixture_meV_per_atom": 160}, "structure": {"cell": {"a": 4.633, "b": 9.687, "c": 14.812, "alpha": 100.91, "beta": 92.53, "gamma": 95.93}, "sites": [["N", "2i", 0.1142, 0.2894, 0.2683], ["H", "2i", 0.0733, 0.1313, 0.5241], ["H", "2i", 0.0509, 0.4031, 0.6121], ["H", "2i", 0.2137, 0.9329, 0.4307], ["H", "2i", 0.1924, 0.9215, 0.885], ["H", "2i", 0.2592, 0.4968, 0.2643], ["H", "2i", 0.2521, 0.3664, 0.9033], ["H", "2i", 0.3152, 0.7332, 0.3206], ["H", "2i", 0.3519, 0.1365, 0.1994], ["H", "2i", 0.3839, 0.5753, 0.5454], ["H", "2i", 0.4199, 0.9357, 0.0428], ["H", "2i", 0.4688, 0.3925, 0.0632], ["H", "2i", 0.4988, 0.3146, 0.2032], ["H", "2i", 0.5125, 0.7324, 0.4105], ["Co", "2i", 0.2366, 0.1184, 0.6948], ["C", "2i", 0.0557, 0.8119, 0.695], ["C", "2i", 0.1145, 0.4302, 0.2975], ["C", "2i", 0.0557, 0.5163, 0.6343], ["C", "2i", 0.0958, 0.7876, 0.079], ["C", "2i", 0.1009, 0.8546, 0.9302], ["C", "2i", 0.1516, 0.2375, 0.0995], ["C", "2i", 0.1525, 0.3068, 0.951], ["C", "2i", 0.2244, 0.8092, 0.1754], ["C", "2i", 0.2248, 0.8649, 0.0182], ["C", "2i", 0.2723, 0.3208, 0.0403], ["C", "2i", 0.2449, 0.7569, 0.6262], ["C", "2i", 0.2382, 0.6124, 0.5976], ["C", "2i", 0.2994, 0.2415, 0.1926], ["C", "2i", 0.4564, 0.8505, 0.585], ["O", "2i", 0.0353, 0.8662, 0.4205], ["O", "2i", 0.0287, 0.9388, 0.7263], ["O", "2i", 0.0691, 0.7653, 0.2356], ["O", "2i", 0.3735, 0.2085, 0.4699], ["O", "2i", 0.4814, 0.8681, 0.1913], ["O", "2i", 0.4614, 0.984, 0.6061], ["O", "2i", 0.508, 0.7144, 0.3431]], "relaxed_in": "r²SCAN+rVV10", "before_relaxation": {"source": "a measured one from the Crystallography Open Database", "space_group": "P-1", "cell": {"a": 4.697, "b": 9.949, "c": 15.105, "alpha": 103.05, "beta": 92.1, "gamma": 96.7}, "sites": [["N", "2i", 0.0888, 0.289, 0.271], ["H", "2i", 0.061, 0.138, 0.535], ["H", "2i", 0.0883, 0.4268, 0.6118], ["H", "2i", 0.174, 0.935, 0.426], ["H", "2i", 0.193, 0.9085, 0.8935], ["H", "2i", 0.1946, 0.4879, 0.2744], ["H", "2i", 0.2325, 0.3598, 0.9234], ["H", "2i", 0.318, 0.735, 0.313], ["H", "2i", 0.3236, 0.151, 0.1975], ["H", "2i", 0.3785, 0.5849, 0.5501], ["H", "2i", 0.3887, 0.9255, 0.0379], ["H", "2i", 0.4161, 0.3866, 0.0715], ["H", "2i", 0.4548, 0.3059, 0.2057], ["H", "2i", 0.489, 0.727, 0.3934], ["Co", "2i", 0.2528, 0.1146, 0.7], ["C", "2i", 0.0732, 0.8111, 0.6943], ["C", "2i", 0.081, 0.4265, 0.3007], ["C", "2i", 0.0869, 0.5221, 0.6326], ["C", "2i", 0.0928, 0.7879, 0.0731], ["C", "2i", 0.1059, 0.8537, 0.9298], ["C", "2i", 0.1386, 0.2385, 0.1042], ["C", "2i", 0.1456, 0.3059, 0.9603], ["C", "2i", 0.2117, 0.8087, 0.1692], ["C", "2i", 0.2216, 0.865, 0.0169], ["C", "2i", 0.2581, 0.3206, 0.049], ["C", "2i", 0.2584, 0.7578, 0.6242], ["C", "2i", 0.2593, 0.618, 0.5957], ["C", "2i", 0.2768, 0.2429, 0.196], ["C", "2i", 0.4637, 0.8521, 0.5833], ["O", "2i", 0.0134, 0.8731, 0.4127], ["O", "2i", 0.0438, 0.9353, 0.7268], ["O", "2i", 0.0507, 0.7694, 0.2269], ["O", "2i", 0.3821, 0.2062, 0.476], ["O", "2i", 0.4676, 0.8642, 0.1869], ["O", "2i", 0.4771, 0.9823, 0.6095], ["O", "2i", 0.4885, 0.7168, 0.3327]]}}, "measured": ["Measured at an unlisted temperature: a = 4.697 Å, b = 9.949 Å, c = 15.105 Å, α = 103.05°, β = 92.10° and γ = 96.70° (Xu et al., CrystEngComm, 2013; COD 7210870). The relaxed volume is 4.9% smaller. In the measured cell, the relaxed fractional coordinates put every atom but H within 0.19 Å of its measured place, and every H within 0.36 Å. A measured place of H is often rough, above all where it was found with X-rays, which hardly see H and put it too near the atom that it is bonded to."], "notes_on_the_results": {"notes": ["Another state ties with parallel spins, which are shown by convention.", "The lowest orders that were compared lie within 1 meV per magnetic atom of each other, so in this method the crystal would order only below about 10 K, if at all, unless other pairs of spins couple more strongly.", "The strongest bonds, judged by their lengths, form chains, and the shortest contact between those is H–O at 1.79 Å. Between atoms other than H it is O–O at 2.68 Å.", "Started from a learned potential's guess instead, DFT ends with 32 of the 72 atoms over 0.15 Å from the places that are given, by up to 0.29 Å for O, in a cell that is strained by up to 4%. That is 25 meV higher for all 72 atoms together, though on another k-mesh.", "The magnetic order is undecided, since the lowest states are too close to rank with confidence.", "The band gap is indirect, from the zone-boundary point k = (0.5, −0.5, 0.5) to the zone-boundary point k = (0, 0, 0.5). Both edges of the gap belong to the minority spin. The least direct gap within one spin lies at the zone-boundary point k = (0, 0, 0.5). Here k is in the reciprocal axes of the conventional cell."]}, "run_times": {"relaxation_and_ground_state": ["The learned potential PET-OMat, first guess at the structure, which DFT may not use (72 atoms): 44 s on 4 vCPUs (AMD EPYC).", "r²SCAN+rVV10 single point, 46 runs: from 8 s (72 atoms, 12 k-points, light settings) to 37 s (144 atoms, 10 k-points, spin-polarised, light settings) on 16 vCPUs (AMD EPYC), summing to 19 min.", "r²SCAN+rVV10 relaxation, 12 runs (spin-polarised): from 36 s (72 atoms, 16 k-points, 2 steps) to 5.2 min (144 atoms, 48 k-points, 2 steps) on 16 vCPUs (AMD EPYC), summing to 26 min.", "r²SCAN+rVV10 single point with band energies, 2 runs (72 atoms, 96 k-points, spin-polarised): 2.3 min (bands at 45 k-points) and 3.5 min (bands at 102 k-points) on 16 vCPUs (AMD EPYC).", "Together these used 13 vCPU-hours."]}}